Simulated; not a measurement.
{"film": "amorphous InGaZnO₄ (cooled at 3 K/ps)", "defect": "one added H", "method": "Plane-wave PAW DFT in VASP 6.6.1, with the potentials In_d, Ga_d_GW, Zn, O and H, at 450 eV, in a periodic amorphous cell of about 72 metal atoms, made self-consistent at the one k-point (¼, ¼, ¼). Each run begins with a rough one in PBEsol, which in a charged cell gives a BRMIX warning, as it starts from neutral atoms. Every run is a single point at a structure that r²SCAN relaxed in our DFT code, in a cell that a learned potential had quenched. A defect's structure is a minimum from a search about one site. It needn't be the lowest there, nor its charge the stable one. The cell has one defect for about 100 O, and a uniform background cancels any charge. Its O are matched to the perfect film's by the least movement, which also names any vacant site, and a distance from the defect is from the nearest of that site and its H. r²SCAN and LAK are meta-GGAs, and HSE06 is a screened hybrid. A quadrupole coupling, as NMR sees it, is C_Q = eQV_zz/h, where V_zz is the largest principal value in size of the electric field gradient at the nucleus, with the atoms at rest and no spin. η is that tensor's asymmetry, from 0 to 1, and near 1 the sign of C_Q means little. Q is 2.85783 for ²H, −25.58 for ¹⁷O, 772 for ¹¹⁵In, 107 for ⁷¹Ga and 122 for ⁶⁷Zn, in mb (Pyykkö, Mol. Phys. 116, 1328, 2018), the last good to 8%. The cores are frozen, so their polarisation is left out. The atoms described are any H, any hydroxyl's O, the nearest metal to any H on metal and, where electrons are trapped, the nearby metal or pair of metals whose spheres gain most s electrons in r²SCAN. Beside an H, those must also match the metals that hold the electrons in our DFT code. If that leaves no O or no metal, the most changed one is added, which is that within 4 Å whose 1s level the defect moves most, up or down. In, Ga and Zn count as bonded to O within 2.65, 2.35 and 2.5 Å, and to H within 2.45, 2.2 and 2.25, and H to O within 1.3.", "film's_making": "The film is modelled by 8 cubic, periodic and stoichiometric cells of 168 atoms, with no surface and no hydrogen of their own. A learned potential cooled each from a melt, at 3 K/ps from 1,900 to 700 K, at no pressure. r²SCAN relaxed the cells to zero pressure, though a cube keeps a shear stress of about 1 GPa, and aged them: it put a vacancy (neutral, and +2) or a proton at each O, or a hydride beside each metal atom, relaxed, undid that and relaxed again, and kept any form that was over 0.04 eV lower with no O–O or metal–metal bond. A wider search can still find lower ones. A sputtered or ALD film isn't made so, and its structure may differ.", "known_errors": "Against PySCF's r²SCAN with all electrons in 11 small molecules, the gradients at In, Ga and Zn were on average 10 to 12% too small with the usual potentials, and 2 to 4% with semicore ones, which free the next s and p shells. With either they were about 4% too small at O, and 3% too large at H. In four cells of amorphous InGaZnO₄, semicore potentials raised In's by 10%, Ga's by 9% and Zn's by 4%. No value here is corrected for that. In five defects' cells with the usual potentials, a cutoff of 600 eV or four k-points moved an element's in r²SCAN by under 1% on average. No larger cell was tried, and no second code has repeated a film.", "lab_check": "Against seven measured couplings of Zn, Ga and O in crystalline oxides and hydroxides, r²SCAN's median miss was 20%, which misses our bar of 15%, LAK's 20% and HSE06's 18%. r²SCAN's were 20 to 26% too small at three Ga, 43% at the one Zn, and up to 17% too large at three O. With semicore potentials, which we tried afterwards, its median miss was 18%. We found none at In or H, or in a film.", "series": "Quadrupole couplings: added H atoms in amorphous InGaZnO₄ (cooled at 3 K/ps)", "cell": {"name": "cell 3, site 85", "atoms_with_no_defect": "In24 Ga24 Zn24 O96", "side_Å": 12.85, "film's_density_g/cm³": 5.88}, "charge": "−1", "hydrogen_is": "H on metal", "atoms_within_4_Å_of_the_defect_or_described_below,_by_their_numbers_in_this_cell,_xyz_in_Å": "H 168: 0.00 0.00 0.00; Zn 50: 0.19 -1.52 0.63; In 21: -1.47 1.05 -0.74; Ga 41: 1.83 0.95 -1.19; O 164: -1.45 1.51 1.32; O 103: 2.29 -0.71 -0.61; O 167: 0.15 1.18 -2.19; O 166: -2.24 -1.12 -1.16; O 158: -1.53 -1.61 1.67; O 95: 1.66 2.39 -0.06; O 154: 0.20 -2.82 -0.88; Zn 52: -0.01 2.88 0.98; Ga 38: -1.94 0.12 2.43; O 85: 1.40 -1.87 2.20; Zn 59: 2.84 -0.85 1.23; Ga 32: -1.57 -2.88 -1.28; O 139: -0.43 -0.04 3.58; Zn 67: -0.17 -0.07 -3.66; O 110: -1.46 3.37 -0.52; Zn 49: 2.41 -1.95 -2.16; O 140: -3.13 1.29 -1.97; O 159: 1.80 -0.60 -3.48", "about_this_form": ["This form came from a search for H on metal, which usually isn't the lowest at this charge: in r²SCAN a hydroxyl beside a metal–metal bond is often lower."], "nuclei": [{"nucleus": "²H of atom 168", "is": "an H on metal", "neighbours_(and_how_many_O_each_metal_has)": "Zn at 1.65 Å (3 O), In at 1.95 Å (5 O); nearest O at 2.47 and 2.47 Å", "C_Q_MHz": {"r²SCAN": 0.063, "LAK": 0.065, "HSE06": 0.065}, "η": {"r²SCAN": 0.34, "LAK": 0.35, "HSE06": 0.34}}, {"nucleus": "¹⁷O of atom 103", "is": "the most changed O within 4 Å", "neighbours_(and_how_many_O_each_metal_has)": "Ga at 1.82 Å (4 O), Zn at 1.92 Å (4 O), Zn at 1.99 Å (4 O)", "from_the_defect_Å": 2.47, "in_the_perfect_film": "Ga at 1.84 Å (4 O), Zn at 1.99 Å (4 O), Zn at 2.05 Å (4 O), Zn at 2.10 Å (4 O)", "moved_from_there_Å": 0.59, "in_the_perfect_film_in_r²SCAN": {"C_Q_MHz": -2.86, "η": 0.17}, "C_Q_MHz": {"r²SCAN": 4.72, "LAK": 4.41, "HSE06": 4.9}, "η": {"r²SCAN": 0.37, "LAK": 0.39, "HSE06": 0.38}}, {"nucleus": "⁶⁷Zn of atom 50", "is": "the nearest metal to an H on metal", "neighbours": "O at 1.99, 2.01 and 2.01 Å; H at 1.65 Å; nearest metal Zn at 2.80 Å", "from_the_defect_Å": 1.65, "in_the_perfect_film": "O at 1.93, 2.03, 2.04 and 2.05 Å; nearest metal Zn at 2.76 Å", "moved_from_there_Å": 0.1, "in_the_perfect_film_in_r²SCAN": {"C_Q_MHz": 28.6, "η": 0.62}, "C_Q_MHz": {"r²SCAN": 8.5, "LAK": 8.8, "HSE06": 8.8}, "η": {"r²SCAN": 0.54, "LAK": 0.53, "HSE06": 0.53}}], "other_atoms_within_4_Å": {"columns": "the atom (and its neighbours), its distance from the defect in Å, C_Q in MHz in the perfect film in r²SCAN, the same here in r²SCAN, LAK and HSE06, and η here in r²SCAN", "rows": ["In 21 (5 O and 1 H, was 5 O) 1.95 -319 224 222 235 0.92", "Ga 41 (4 O) 2.38 17.1 -20.0 -20.1 -20.9 0.74", "O 164 (InGaZn) 2.47 4.35 5.37 5.09 5.55 0.32", "O 167 (InGaZn2) 2.49 2.83 2.40 2.30 2.47 0.36", "O 166 (In3Ga) 2.76 -2.87 -2.44 -2.39 -2.45 0.73", "O 158 (GaZn2) 2.78 4.37 3.62 3.47 3.64 0.63", "O 95 (InGaZn) 2.91 4.92 5.31 4.97 5.53 0.45", "O 154 (InGaZn, was InGaZn2) 2.96 2.31 3.43 3.11 3.66 0.43", "Zn 52 (5 O) 3.05 14.4 12.3 12.5 12.2 0.80", "Ga 38 (5 O) 3.11 -7.5 13.4 13.6 13.8 0.23", "O 85 (Ga2Zn2) 3.20 2.46 -2.33 -2.17 -2.47 0.77", "Zn 59 (4 O) 3.21 15.7 12.4 12.6 12.7 0.59", "Ga 32 (4 O) 3.52 16.7 15.8 15.8 16.4 0.25", "O 139 (InGa2Zn) 3.60 3.89 4.36 4.15 4.45 0.69", "Zn 67 (4 O) 3.66 25.6 27.1 27.6 27.5 0.45", "O 110 (InGaZn2) 3.71 -3.44 -4.01 -3.83 -4.14 0.84", "Zn 49 (4 O) 3.78 -32.1 45.4 46.4 45.6 0.46", "O 140 (In2Ga) 3.92 4.57 4.52 -4.13 4.88 0.98", "O 159 (InGaZn2) 3.96 3.35 3.26 3.27 3.22 0.33"]}, "run_times": ["r²SCAN ground state, with core levels and field gradients, in VASP, 2 runs (168 to 169 atoms): 847 to 1,460 s each on 16 vCPUs (AMD EPYC).", "LAK ground state, with core levels and field gradients, in VASP (169 atoms): 1,534 s on 16 vCPUs (Intel Xeon).", "HSE06 ground state, with core levels and field gradients, in VASP (169 atoms): 3,285 s on 16 vCPUs (AMD EPYC)."]}